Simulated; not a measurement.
{"formula": "LaMgFe2O6", "space_group": "P1", "property": "magnetic ordering temperature, exchange couplings and magnons", "method": {"name": "r²SCAN linear response, with a classical Monte Carlo", "program": "The DFT code and UppASD 6.0.2"}, "notes": ["These values belong to the calculated collinear order, which may well not be the real one, and another order would have others.", "The spins are turned slightly, with all the electrons free to relax, and the energy is mapped on E = −Σ J e·e over pairs of unit vectors, so a positive J favours parallel spins.", "The response leaves out the U with which the crystal was relaxed.", "The model leaves out anisotropy, which can hold a collinear order against a small gain.", "The Curie–Weiss temperature is much rougher than an ordering temperature, and can have the wrong sign where couplings compete.", "A coupling's neighbours are the number of such pairs that an atom of its first site has, on average.", "An element's sites are numbered as they come in the structure.", "The remaining notes are on the crystal's structure and ground state.", "In our tests on oxides, the gap in r²SCAN with a U missed measured ones by 0.5 eV on average, and was about as often too wide as too narrow.", "r²SCAN+U can choose the wrong magnetic order, or give one to a crystal that really has none."], "caution": "Some of these results are doubtful; see the notes after them.", "structure": {"cell": {"a": 5.345, "b": 5.483, "c": 7.569, "alpha": 91.82, "beta": 90.18, "gamma": 90.01}, "sites": [["La", "1a", 0, 0, 0], ["La", "1a", 0.4946, 0.4888, 0.4847], ["Mg", "1a", 0.4995, 0.5832, 0.9498], ["Mg", "1a", 0.9931, 0.9052, 0.5359], ["Fe", "1a", 0.4957, 0.9939, 0.2465], ["Fe", "1a", 0.4985, 0.0125, 0.7381], ["Fe", "1a", 0.9943, 0.4931, 0.2384], ["Fe", "1a", 0.9977, 0.4759, 0.7475], ["O", "1a", 0.0568, 0.5314, 0.4872], ["O", "1a", 0.2084, 0.7891, 0.7717], ["O", "1a", 0.2416, 0.226, 0.2097], ["O", "1a", 0.2872, 0.7064, 0.1827], ["O", "1a", 0.3199, 0.3143, 0.7997], ["O", "1a", 0.379, 0.9976, 0.4859], ["O", "1a", 0.561, 0.9633, 0.0005], ["O", "1a", 0.7048, 0.7047, 0.7145], ["O", "1a", 0.731, 0.2493, 0.2775], ["O", "1a", 0.7722, 0.7891, 0.3058], ["O", "1a", 0.8178, 0.1737, 0.6863], ["O", "1a", 0.878, 0.4936, 0.9987]], "relaxed_in": "r²SCAN+U (U = 2.5 eV on Fe)", "starting_structure": "a calculated one from the Alexandria database"}, "values": {"curie_temperature_K": null, "mean_field_temperature_K": 642, "curie_weiss_temperature_K": -320, "model_keeps_the_order": false, "magnon_bandwidth_meV": null, "mean_spins_with_what_they_induce_μB": {"Fe1": 3.65, "Fe3": 4.39, "Fe2": 4.61, "Fe4": 4.66}, "chief_couplings": [{"pair": "Fe2–Fe4", "distance_Å": 3.69, "neighbours": 2, "spins": "opposed", "J_meV": -44.8}, {"pair": "Fe2–Fe4", "distance_Å": 3.98, "neighbours": 2, "spins": "opposed", "J_meV": -25.7}, {"pair": "Fe3–Fe4", "distance_Å": 3.71, "neighbours": 1, "spins": "opposed", "J_meV": -32.6}, {"pair": "Fe3–Fe4", "distance_Å": 3.86, "neighbours": 1, "spins": "opposed", "J_meV": -19.4}, {"pair": "Fe1–Fe2", "distance_Å": 3.72, "neighbours": 1, "spins": "parallel", "J_meV": -0.8}, {"pair": "Fe1–Fe2", "distance_Å": 3.85, "neighbours": 1, "spins": "parallel", "J_meV": 33.6}, {"pair": "Fe1–Fe3", "distance_Å": 3.83, "neighbours": 2, "spins": "parallel", "J_meV": 47.9}, {"pair": "Fe1–Fe3", "distance_Å": 3.83, "neighbours": 2, "spins": "parallel", "J_meV": 9.6}, {"pair": "Fe3–Fe3", "distance_Å": 7.66, "neighbours": 4, "spins": "parallel", "J_meV": -12.9}]}, "ground_state": {"method": "r²SCAN+U", "program": "dft", "energy_above_hull_meV_per_atom": 110, "magnetic_order": "ferrimagnetic"}, "notes_on_the_results": {"notes": ["In this calculation it has a gap of only 0.10 eV. That is judged on a k-mesh, between whose points so narrow a gap may close. The moments on O7 (0.13 μB), O6 (0.17 μB), O9 (0.19 μB), O3 (0.20 μB), O10 (0.15 μB) and O4 (0.15 μB) count as induced, and not as spins. Induced moments are by Hirshfeld's partitioning.", "All of one atom's couplings add up to: Fe1 +148, Fe3 +90.4, Fe2 +144, Fe4 +214 meV. In such a sum each counts as positive where it favours this order. The model fades them out between 7 and 14 Å, and each sum is of the faded ones, though the chief couplings are given whole. Couplings that aren't listed change these sums markedly. In the model, parallel spins lie 105 meV per spin above this order, with the structure held.", "Cooled in UppASD, the model ends in a spiral or canted state, 0.35 meV per spin below this order. That gain is 0.5% of the cooled state's energy. In that state the Fe1–Fe3 pairs at 3.83 Å that are parallel in this order have a mean cosine of +0.76, and the Fe3–Fe3 pairs at 7.66 Å that are parallel in this order have a mean cosine of +0.36.", "In a classical Monte Carlo (UppASD) the cooled state orders at 216 K, against 642 K in mean field. Since that state isn't the collinear order that was calculated, only the mean-field figure, which is nearly the same for both, is given as a value. In a ferrimagnet the Curie–Weiss temperature describes only the susceptibility far above the transition, and says little about the transition itself.", "The response is on a k-mesh of 405 points, with a smearing of 0.1 eV. The DFT code warned that this smearing is too wide for a gap on that mesh, so the couplings may be far from those at 0 K.", "With the same couplings, quantum spins that all had one S would have mean-field and Curie–Weiss temperatures (S + 1)/S times as large as these classical ones. But the model's moments differ in size, and if the real spins do too, no such factor holds.", "For Cr, Mn, Fe and Ni, r²SCAN's couplings are usually too strong (judging by Alaei et al., arXiv:2504.15764). Classical spins order too low, which partly hides that in the temperature.", "The remaining notes are on the crystal's structure and ground state.", "The crystal's relaxation moved far from the starting structure.", "The crystal's relaxation began in space group Pmn2_1 with 20 atoms in the primitive cell, and didn't keep that symmetry."]}, "run_times": {"this_property": ["r²SCAN single point (20 atoms, 64 k-points, spin-polarised, light settings): 14 s on 16 vCPUs (AMD EPYC).", "r²SCAN single point with exchange couplings (20 atoms, 405 k-points, spin-polarised): 4.0 min on 60 vCPUs (Intel Xeon).", "UppASD, classical Heisenberg Monte Carlo temperature scan with the model's ground state (4 spins and 401 couplings per cell, supercells of some thousands of spins): 6.2 min on 2 vCPUs (AMD EPYC).", "UppASD, classical Heisenberg Monte Carlo temperature scan with the model's ground state, repeated with runs 16 times as long (4 spins and 401 couplings per cell, supercells of some thousands of spins): 9.4 min on 4 vCPUs (AMD EPYC).", "Together these used 4.9 vCPU-hours."]}}